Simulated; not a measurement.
{"formula": "AgScZrS4", "space_group": "Imma", "property": "effective masses", "method": {"name": "r²SCAN without spin–orbit coupling or phonons, as the bare bands' conductivity masses, averaged over each edge's carriers at 300 K", "program": "The DFT code and BoltzTraP2 26.3.1", "known_error": "In our tests against HSE06 with spin–orbit coupling, r²SCAN's mean masses were 8% off for the electrons of 12 semiconductors and 13% off for the holes of nine, which were mostly too light."}, "notes": ["A carrier's mass is the harmonic mean over directions.", "The distance to the next band is the least at one k-point, among the states within 0.1 eV of the edge.", "The remaining notes are on the crystal's structure and ground state.", "r²SCAN puts Cu's and Ag's filled d levels too high, so such a compound's gap is typically 0.6 to 1.1 eV too narrow, and can close."], "structure": {"cell": {"a": 7.589, "b": 7.593, "c": 10.738}, "sites": [["Ag", "4e", 0, 0.25, 0.6203], ["Sc", "4a", 0, 0, 0], ["Zr", "4c", 0.25, 0.25, 0.25], ["S", "8h", 0, 0.019, 0.2426], ["S", "8i", 0.2299, 0.25, 0.0121]], "relaxed_in": "r²SCAN", "starting_structure": "a calculated one from the Alexandria database"}, "values": {"electron_mass_mₑ": 0.46, "electron_masses_by_direction_mₑ": {"along a": 0.37, "along b": 0.39, "along c": 0.77}, "electron_density_of_states_mass_mₑ": 0.43, "effective_density_of_conduction_states_at_300_K_per_cm3": 7.2e+18, "conduction_bottom_at": "Γ", "distance_to_the_next_conduction_band_eV": 0.1, "hole_mass_mₑ": 0.64, "hole_masses_by_direction_mₑ": {"along a": 0.4, "along c": 0.7, "along b": 1.4}, "hole_density_of_states_mass_mₑ": 0.84, "effective_density_of_valence_states_at_300_K_per_cm3": 1.9e+19, "valence_top_at": "Γ", "distance_to_the_next_valence_band_eV": 0.0}, "ground_state": {"method": "r²SCAN", "program": "dft", "energy_above_hull_meV_per_atom": 0, "magnetic_order": "none"}, "run_times": {"this_property": ["r²SCAN single point with band energies (14 atoms, 4×4×4 k-mesh, bands at 38 k-points): 18 s on 4 vCPUs (AMD EPYC).", "r²SCAN single point with band energies, 5 runs (14 atoms, 4×4×4 k-mesh): from 14 s (bands at 171 k-points) to 20 s (bands at 320 k-points) on 16 vCPUs (AMD EPYC), summing to 82 s.", "BoltzTraP2, band interpolation and Boltzmann transport (14 atoms, 6 bands, 690 irreducible k-points): 19 s on 4 vCPUs (AMD EPYC).", "Together these used 24 vCPU-minutes."]}}